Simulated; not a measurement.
{"formula": "Mn4Fe2Ga3", "space_group": "P-3m1", "property": "magnetocrystalline anisotropy and orbital moments", "method": {"name": "r²SCAN with spin–orbit coupling, in the projected form, by second variation, summed by tetrahedra", "program": "dft", "known_error": "On 20 ferromagnetic metals in our tests, given their measured structures and orders, it had the measured easy direction for 16 and the anisotropy constant within a factor of two for 10, but another order can reverse its sign. r²SCAN has no unique form for spins that can tilt. On 60 random magnets with small cells, in the DFT code but with smearing, older PAW data and coarser k-meshes, the spin–orbit part in its multicollinear form, which we trust less, differed from the projected form's by a median of 21%, and had the other sign for 6. In the projected form, second variation came within 10% of self-consistent runs for 56 of the 58 of those that had both."}, "notes": ["These values belong to the calculated collinear order, which may well not be the real one, and another order would have others.", "The anisotropy field is 2K/M, the magnetic hardness is √(K/μ₀M²), and the bound on the energy product is for a coercivity as large as that field.", "The anisotropy is for 0 K, and includes the dipolar energy. We haven't tested the orbital moments against measurements.", "An element's sites are numbered as they come in the structure.", "The remaining notes are on the crystal's structure and ground state.", "r²SCAN puts the magnetic metals Cr, Fe and Co too low in energy beside many of their compounds, so one that has been made can seem unstable, most of all where that element is among its competing phases.", "r²SCAN can give a metal moments that are too large, or that the real one lacks, and can choose the wrong order.", "r²SCAN's large moments on Mn made several metals' volumes over 5% too large in our tests."], "values": {"anisotropy_constant_MJ_per_m3": 0.24, "anisotropy_energy_meV_per_magnetic_atom": 0.03, "easy_axis": "c", "direction_is_clear_of_the_k_point_error": true, "anisotropy_field_T": 0.33, "magnetic_hardness_parameter": 0.3, "bound_on_the_energy_product_kJ_per_m3": 391, "spin_magnetisation_T": 1.82, "orbital_moments_μB": {"spins along c": {"Mn1": 0.009, "Mn2": 0.012, "Fe": 0.05, "Ga1": -0.003}, "spins along a": {"Mn1": 0.008, "Mn2": 0.014, "Fe": 0.046, "Ga1": -0.002}}}, "structure": {"cell": {"a": 4.231, "c": 7.886}, "sites": [["Mn", "2c", 0, 0, 0.3336], ["Mn", "2d", "1/3", "2/3", 0.1094], ["Fe", "2d", "1/3", "2/3", 0.4428], ["Ga", "1a", 0, 0, 0], ["Ga", "2d", "1/3", "2/3", 0.7579]], "relaxed_in": "r²SCAN", "starting_structure": "a calculated one from the Alexandria database"}, "ground_state": {"method": "r²SCAN", "program": "dft", "energy_above_hull_meV_per_atom": 52, "magnetic_order": "ferromagnetic"}, "notes_on_the_results": {"notes": ["Spin–orbit coupling is added to the collinear state by second variation. In r²SCAN the spin moments within atomic spheres are Mn1 3.47, Mn2 3.50, Fe 2.78, Ga1 −0.14, Ga2 −0.10 μB. The magnetic atoms are taken to be those of Mn1, Mn2 and Fe.", "The easy axis is c. Spins at right angles to it, along a, cost 0.0304 meV per magnetic atom more, so K = 0.239 MJ/m³, to within about 0.012 from the k-points and how they are summed.", "In meV per magnetic atom, the energy along a less that along c is made of +0.0295 from spin–orbit coupling in second variation with smearing, +0.0013 from removing the smearing and −0.0005 from the dipolar fields between the atoms (without a sample's shape). Half the change in each element's spin–orbit energy is Mn −0.0064, Fe +0.0371, Ga −0.0027. That splits what two elements cause together equally between them, and would add up to the first part if second order were exact.", "Orbital moments are means over a site's atoms, projected on orthogonalised (Löwdin) atomic orbitals, in second variation, and positive where parallel to the atom's spin.", "The dipolar part is summed over the spin density of the run without spin–orbit coupling. It leaves out each atom's field on itself, taking an atom to be all the points that lie nearest to it.", "In its projected form, r²SCAN sees the spin density only along the direction that is being tested, so a tilt of the spins away from that direction has no exchange field.", "The finest k-mesh has 3,000 points. The directions' energies are summed on it by tetrahedra, which have no smearing but converge more slowly with the k-mesh. The density, the spin and orbital moments and the elements' shares have a Gaussian smearing of 0.1 eV. The PAW data and the cutoff, of 561 eV, are the defaults of the DFT code."]}, "run_times": {"this_property": ["r²SCAN single point (9 atoms, 375 k-points, spin-polarised): 16 s on 4 vCPUs (Intel Xeon).", "NumPy and SciPy, dipolar sum over the spin density: 5 s on 4 vCPUs (Intel Xeon).", "r²SCAN single point with force-theorem magnetic anisotropy, continued from the converged state (9 atoms, 375 k-points, 3,000-point k-mesh for the non-self-consistent bands, spin-polarised): 3.0 min on 4 vCPUs (Intel Xeon).", "Together these used 13 vCPU-minutes."]}}